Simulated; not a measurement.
{"formula": "Sr2MnWO6", "space_group": "P2_1/c", "property": "refractive index and optical absorption", "method": {"name": "r²SCAN+U by independent particles, moved to HSE06's gap, without excitons, local fields, phonons or spin–orbit coupling", "program": "dft", "known_error": "We have no test on magnets, and in our tests on 54 other crystals with direct gaps over 1.2 eV, it missed the refractive index measured below the gap by 3% on average."}, "notes": ["In a magnet one shift for all transitions is crude, and those within an ion's own shell, which colour many such crystals, are missing. If p, d or f levels of W form a band edge, spin–orbit coupling mixes them, which can brighten a weak or forbidden transition, though not one that parity forbids.", "Spin–orbit coupling, which is left out, narrows the band gap by an estimated 0.06 eV, and may move the onsets by as much.", "The onsets share the error of HSE06's gap. In our tests on 44 magnetic insulators of 3d metals, HSE06 missed the measured gap, mostly an edge of absorption, by 0.7 eV on average, and was usually too wide.", "The remaining notes are on the crystal's structure and ground state.", "In our tests on oxides of divalent Mn or Ni, the gap in r²SCAN with a U was mostly too narrow, by up to 1.8 eV.", "r²SCAN+U can choose the wrong magnetic order, or give one to a crystal that really has none."], "caution": "The crystal's structure or ground state is in some doubt; see the notes after the results.", "structure": {"cell": {"a": 5.679, "b": 5.694, "c": 9.819, "beta": 125.24}, "sites": [["Sr", "4e", 0.2543, 0.028, 0.7495], ["Mn", "2a", 0, 0, 0], ["W", "2d", 0.5, 0, 0.5], ["O", "4e", 0.2006, 0.0134, 0.2649], ["O", "4e", 0.2664, 0.7039, 0.0326], ["O", "4e", 0.3334, 0.2321, 0.0347]], "relaxed_in": "r²SCAN+U (U = 1.7 eV on Mn and 3 eV on W)", "starting_structure": "a measured one from the Crystallography Open Database"}, "values": {"refractive_index_at_long_wavelengths": 2.11, "electronic_permittivity": 4.45, "refractive_index_at_589_nm": 2.19, "birefringence_at_long_wavelengths": 0.006, "birefringence_at_589_nm": 0.006, "abbe_number": 17, "onset_of_direct_absorption_at_1_per_μm_eV": 3.29, "onset_above_band_gap_eV": 0.21, "onset_of_direct_absorption_at_10_per_μm_eV": 3.44, "direct_absorption_at_589_nm_per_μm": 0, "efficiency_of_an_ideal_solar_cell_0.5_μm_thick_by_direct_absorption_percent": 2.3}, "ground_state": {"method": "r²SCAN+U", "program": "dft", "energy_above_hull_meV_per_atom": 0, "magnetic_order": "antiferromagnetic"}, "notes_on_the_results": {"notes": ["Every transition is moved up by 0.83 eV, which makes the least direct gap 3.10 eV, as in HSE06. The band gap in HSE06 is 3.08 eV, and without phonons nothing is absorbed between the two.", "The transition across r²SCAN+U's least direct gap is forbidden or nearly so: its Kane energy 2|p|²/m is under 0.01 eV. The first transition at that point whose mean Kane energy is 1 eV or more lies 2.11 eV higher.", "The polarisations' onsets lie close together: their spread, from where one reaches 1 per μm to where all do, is 0.07 eV.", "Up to 10 eV, the mean ε₂, smoothed, has peaks of 2.0 at 3.7 eV and 7.7 at 6.0 eV.", "Sunlight (AM1.5G) offers 1.4 mA/cm² above the band gap of 3.08 eV, of which a film 500 nm thick on a mirror, with no reflection at its front, absorbs 0.9. With only the radiative loss of a perfect absorber with that gap, a film's efficiency would be 2.3%.", "The remaining notes are on the crystal's structure and ground state.", "In rougher runs, whose k-points may differ, another magnetic order has nearly the lowest one's energy, and a gap in r²SCAN+U that is about 0.4 eV narrower."]}, "run_times": {"this_property": ["HSE06 single point with band energies (40 atoms, 18 k-points, bands at 5 k-points, spin-polarised): 5.9 min on 32 vCPUs (AMD EPYC).", "r²SCAN+U single point with independent-particle optics, 2 runs (40 atoms, 80 k-points, spin-polarised): 50 s (1 k-point for the optics, 136 empty bands) and 2.4 h (194 empty bands) on 16 vCPUs (AMD EPYC).", "Together these used 42 vCPU-hours."]}}